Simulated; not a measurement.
{"formula": "SbSe2", "space_group": "C2/m", "property": "point defect", "of": {"defect": "Se vacancy", "site": ["Se", "4i", 0.4119, 0, 0.4441]}, "method": {"name": "DD-RSH-CAM supercell at one k-point, with the atoms held where r²SCAN+rVV10 left them after a search in PBEsol, and corrected for its size", "program": "VASP 6.6.1, with our DFT code for the band gap and the permittivities, and pydefect 0.10.1 for the correction", "known_error": "Seven anion vacancies' levels were 0.2 eV from measured ones on average."}, "notes": ["The remaining notes are on the crystal's structure and ground state.", "Without spin–orbit coupling, a narrow gap in r²SCAN+rVV10 of a compound of Sb, Te, Hg or Tl can be too wide as well as too narrow."], "caution": "Some of these results are doubtful; see the notes after them.", "structure": {"cell": {"a": 16.319, "b": 4.06, "c": 12.188, "beta": 125.35}, "sites": [["Sb", "4i", 0.1191, 0, 0.4163], ["Sb", "4i", 0.1879, 0, 0.076], ["Se", "4i", 0.1635, 0, 0.8455], ["Se", "4i", 0.2913, 0, 0.6509], ["Se", "4i", 0.4119, 0, 0.4441], ["Se", "4i", 0.4672, 0, 0.0652]], "relaxed_in": "r²SCAN+rVV10", "starting_structure": "a calculated one from the Alexandria database"}, "values": {"host_band_gap_eV": 1.13}, "ground_state": {"method": "r²SCAN+rVV10", "program": "our DFT code", "energy_above_hull_meV_per_atom": 0, "magnetic_order": "none"}, "notes_on_the_results": {"notes": ["Charges from +2 to −2 were calculated, in a supercell of 48 atoms whose images lie 10.2 Å apart. There, at one mean-value k-point, away from Γ, VASP relaxed 16 defect structures with PBEsol, and then, with r²SCAN+rVV10, the best at each charge that the defect held. A relaxation stops, often at its first step in the second functional, once it is predicted to gain under 4 meV more in the first or 8 meV in the second, and that gain is counted. One that runs out of steps may have up to 50 meV left. The size correction (after Kumagai and Oba) uses a static permittivity of 11 to over 200 by axis. Of three sites it is on the one that is lowest at a charge of 0, by 0.77 and 0.83 eV in PBEsol. Its other charges were started only there, and on another site its levels may differ. Of the four sites that Se has, only three were calculated.", "VASP then ran DD-RSH-CAM on two of the defect's structures and on the perfect cell, with the atoms held. Those are the states that were stable in r²SCAN or might become so, and the hybrid hasn't tested any other charge. The valence-band top is the perfect cell's highest level, moved by r²SCAN's step from its k-point to the true top, and the gap of 1.1 eV is DD-RSH-CAM's by our DFT code. These values leave out spin–orbit coupling, which narrows the ground state's gap by 0.04 eV. DD-RSH-CAM's share of exact exchange falls from 100% at short range to 7% at long range, which is the inverse of the crystal's electronic permittivity, and is half way between at 0.4 Å.", "As the Fermi level rises through the gap, the defect's charge seems to go from 0 to −2. (0/−2) isn't settled: at a charge of −1, its hole might trap itself in so polar a crystal, and no distortion that would trap it was calculated. Whatever that state's energy, the charges 0 and −2 cross 0.87 eV above the valence-band top and 0.26 eV below the conduction-band bottom. The charge of 0 may not be stable at all, since the state at a charge of −1 may lie lower. No positive state was found to be stable in the gap.", "Counting from the valence-band top, the study from r²SCAN+rVV10's energies, in HSE06's gap of 1.2 eV, has (0/−2) unsettled at 0.79 eV.", "At a charge of 0, its nearest Se (at first 2.37 Å away) moves about 0.25 Å inwards, and its 2 nearest Sb (at first 2.87 Å away) move by up to 0.1 Å outwards and 0.1 Å inwards. At a charge of −2, its nearest Se (at first 2.37 Å away) moves about 0.4 Å inwards, and its 2 nearest Sb (at first 2.87 Å away) move by 0.2 to 0.5 Å inwards, and two Sb have formed a bond of 3.06 Å.", "The remaining notes are on the crystal's structure and ground state.", "Learned potentials relaxed some other structures of this formula and put them higher, and DFT didn't calculate them, so one may still be lower."]}, "run_times": {"this_property": ["Our DFT code, r²SCAN DFPT permittivity and Born charges with their ground state (12 atoms, 81 k-points, 375-point k-mesh for the density and further k-points of its own for the field's response): 11 s on one H100 GPU.", "Our DFT code, RPA@r²SCAN dielectric matrix at one q-point with its ground state (12 atoms, 3 k-points, 1,374 empty bands, 150 eV screening cutoff): 58 s on 16 vCPUs (AMD EPYC).", "Our DFT code, DD-RSH-CAM single point (12 atoms, 54 k-points): 3.4 min on 16 vCPUs (AMD EPYC).", "Our DFT code, DD-RSH-CAM's screened stand-in single point with band energies (12 atoms, 54 k-points, bands at 8 k-points): 6.2 min on 16 vCPUs (AMD EPYC).", "Our DFT code, r²SCAN single point, 2 runs (12 atoms): 10 s (36 k-points) and 20 s (120 k-points) on 4 vCPUs (AMD EPYC).", "Our DFT code, r²SCAN single point with band energies, 2 runs (12 atoms, 36 k-points): 7 s (bands at 50 k-points) and 14 s (bands at 52 k-points) on 16 vCPUs (AMD EPYC).", "Our DFT code, r²SCAN single point with band energies, 3 runs (12 atoms, 36 k-points): from 14 s to 25 s (both of those: bands at 15 k-points) on 4 vCPUs, summing to 60 s.", "Our DFT code, HSE06 single point with band energies (12 atoms, 54 k-points, bands at 7 k-points): 6.3 min on 16 vCPUs (AMD EPYC).", "Our DFT code, r²SCAN single point with band energies (12 atoms, 81 k-points, bands at 4 k-points): 15 s on 4 vCPUs (AMD EPYC).", "Our DFT code, r²SCAN DFPT Γ-point phonons, permittivity and Born charges with their ground state (12 atoms, 81 k-points, 375-point k-mesh for the density and further k-points of its own for the field's response): 13 s on one H100 GPU.", "Our DFT code, r²SCAN DFPT Γ-point phonons with their ground state (12 atoms, 300 k-points): 8 s on one H100 GPU.", "pydefect, finite-size charge corrections, 13 runs: 2 to 5 s each on 4 vCPUs, summing to 45 s.", "Its runs, timed or not, include those on the perfect crystal, and the semilocal search for the defect's structures."]}}